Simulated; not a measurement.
{"formula": "Hf2Fe2CoRhAl2", "space_group": "P-4m2", "property": "Bader charges", "method": {"name": "r²SCAN, with Bader's analysis of the density", "program": "our DFT code", "known_error": "In our tests on over 100 crystals, our DFT code's and VASP's mean charges of an element differed by 0.01 e in the median, and by about 0.3 e at most, in perchlorates, where our DFT code's match a calculation with all the electrons."}, "notes": ["Sites are numbered by element in the order of the structure's list, and are given only where an element's atoms differ by 0.05 e or more.", "A Bader charge is not an oxidation state: in a salt it's usually smaller, and in an alloy it also counts how the atoms share the space.", "Our own script averages the atoms' charges, and gives any maximum of the density on a bond between two like atoms of a non-metal or metalloid to those atoms.", "The values leave out spin–orbit coupling.", "The remaining notes are on the crystal's structure and ground state.", "r²SCAN puts the magnetic metals Cr, Fe and Co too low in energy beside many of their compounds, so one that has been made can seem unstable, most of all where that element is among its competing phases.", "In an intermetallic compound, boride, carbide or silicide of a transition metal, the gap in r²SCAN can be too wide as well as too narrow."], "values": {"mean_charges_e": {"Hf": 1.5, "Fe": -1.13, "Co": -1.6, "Rh": -2.24, "Al": 1.55}, "charges_of_unlike_sites_e": {"Fe1": -1.23, "Fe2": -1.04}, "mean_basin_volumes_Å3": {"Hf": 12.3, "Fe": 16.1, "Co": 17.4, "Rh": 21.9, "Al": 7.3}}, "structure": {"cell": {"a": 4.276, "c": 6.052}, "sites": [["Hf", "2g", 0, 0.5, 0.2427], ["Fe", "1a", 0, 0, 0], ["Fe", "1c", 0.5, 0.5, 0.5], ["Co", "1b", 0.5, 0.5, 0], ["Rh", "1d", 0, 0, 0.5], ["Al", "2g", 0, 0.5, 0.7515]], "relaxed_in": "r²SCAN", "starting_structure": "a calculated one from the Open Quantum Materials Database"}, "ground_state": {"method": "r²SCAN", "program": "our DFT code", "energy_above_hull_meV_per_atom": 81, "magnetic_order": "none"}, "run_times": {"this_property": ["Our DFT code, r²SCAN single point with Bader charges (8 atoms, 360 k-points): 32 s on 4 vCPUs (AMD EPYC)."]}}